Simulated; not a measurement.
{"formula": "Rb2NiPu3O12", "space_group": "R-3m", "property": "refractive index and optical absorption", "method": {"name": "r²SCAN by independent particles, moved to HSE06's gap, without excitons, local fields, phonons or spin–orbit coupling", "program": "dft", "known_error": "We have no test on magnets, and in our tests on 54 other crystals with direct gaps over 1.2 eV, it missed the refractive index measured below the gap by 3% on average."}, "notes": ["Spin–orbit coupling, which is left out, splits a partly filled f shell, and may change the gap and this spectrum markedly.", "The onsets share the error of HSE06's gap. We have no test on such magnets, and in our tests on four magnetic dioxides of actinides HSE06 missed the measured gap by 0.3 eV on average.", "Coordinates of k are in the reciprocal axes of the conventional cell.", "The remaining notes are on the crystal's structure and ground state.", "A partly filled 5f shell has several states in r²SCAN, and a calculation can end in one that is up to 0.1 eV per atom above the lowest, with another gap and another ranking of the magnetic orders.", "r²SCAN puts the filled 5f levels of plutonium too high and the empty ones too low, so the real gap may be much wider than r²SCAN's, as it was by 1.5 to 2 eV in our tests of three dioxides.", "With spin–orbit coupling a gap in r²SCAN is usually too narrow, so it needn't be nearer the real one than the gap without.", "r²SCAN can choose the wrong magnetic order, or give one to a crystal that really has none."], "caution": "Some of these results are doubtful; see the notes after them.", "structure": {"cell": {"a": 7.774, "c": 17.101}, "sites": [["Rb", "6c", 0, 0, 0.373], ["Ni", "3a", 0, 0, 0], ["Pu", "9d", 0.5, 0, 0.5], ["O", "18h", 0.1236, 0.8764, 0.9364], ["O", "18h", 0.1304, 0.8696, 0.1966]], "relaxed_in": "r²SCAN", "starting_structure": "a calculated one from the Alexandria database"}, "values": {"refractive_index_at_long_wavelengths": 2.27, "electronic_permittivity": 5.15, "refractive_index_at_589_nm": 2.56, "refractive_index_at_589_nm_by_polarisation": {"across c": 2.63, "along c": 2.43}, "birefringence_at_long_wavelengths": 0.065, "birefringence_at_589_nm": 0.339, "abbe_number": null, "onset_of_direct_absorption_at_1_per_μm_eV": 2.19, "onset_above_band_gap_eV": 0.02, "onset_of_direct_absorption_at_10_per_μm_eV": 2.61, "direct_absorption_at_589_nm_per_μm": 0, "efficiency_of_an_ideal_solar_cell_0.5_μm_thick_by_direct_absorption_percent": 18.3}, "ground_state": {"method": "r²SCAN", "program": "dft", "energy_above_hull_meV_per_atom": 67, "magnetic_order": "ferromagnetic"}, "notes_on_the_results": {"notes": ["Every transition is moved up by 1.39 eV, which makes the least direct gap 2.18 eV, as in HSE06. That is also its band gap, to within 0.02 eV.", "The transition across r²SCAN's least direct gap, at the zone-boundary point k = (0.5, 0, 0.5), is weak: its Kane energy 2|p|²/m is 0.21 eV, as a mean over polarisations (0.32 across c and 0.01 along c). No transition at that point up to 3.0 eV higher has a mean Kane energy of 1 eV.", "Some polarisation reaches 1 per μm at 2.18 eV, and at 2.57 eV all of them do, a spread of 0.39 eV. By axis, it is first reached at 2.18 eV across c and 2.54 eV along c.", "Up to 9 eV, the mean ε₂, smoothed by 0.1 eV, has peaks of 1.4 at 2.4 eV, 5.6 at 3.9 eV and 4.9 at 6.8 eV.", "The mean index rises by 0.1926 from 656 to 486 nm, for an Abbe number of 8.1, which doesn't count, since the crystal absorbs at or near those wavelengths.", "Sunlight (AM1.5G) offers 11.2 mA/cm² above the band gap of 2.17 eV, of which a film 500 nm thick on a mirror, with no reflection at its front, absorbs 10.7. With only the radiative loss of a perfect absorber with that gap, a film's efficiency would be 18.3%. That is as uncertain as the absorption near the edge.", "The shift exceeds the gap that it corrects, so the strength of the absorption near the edge is uncertain. Where that absorption is strong, the index is uncertain too, even at long wavelengths. In a magnet one shift for all transitions is crude, and those within an ion's own shell, which colour many such crystals, are missing. Its magnetic order, with its orbitals, has less symmetry than the given structure, and so adds to any difference between polarisations. Domains, or warmth, would average that part out. With Pu, spin–orbit coupling could lower the edge by anything from almost nothing to about 1.2 eV, and no value from this spectrum is corrected for that. If p, d or f levels of Pu form a band edge, spin–orbit coupling mixes them, which can brighten a weak or forbidden transition, though not one that parity forbids, and can shrink the spread between polarisations. r²SCAN misplaces the f levels of Pu, so the transitions from or to them are unreliable.", "The order of its spins splits polarisations that the given structure makes alike, so the spread of the onsets is unsure, and the birefringence may owe something to that order.", "The remaining notes are on the crystal's structure and ground state.", "The ground state's moments on plutonium are the spins alone, without the orbital moments that spin–orbit coupling brings. The real moments on plutonium, and their order, may be quite different, or they may vanish.", "A distortion to a lower symmetry strains the crystal by up to 1.3% and shifts atoms by up to 0.08 Å, which is averaged out in the structure that is given."]}, "run_times": {"this_property": ["HSE06 single point with band energies, 2 runs (18 atoms, 3×3×3 k-mesh, bands at 5 k-points, spin-polarised): 7.6 to 9.5 min each on 16 vCPUs (Intel Xeon).", "PBEsol+U single point, 2 runs (18 atoms, 2×2×2 k-mesh, spin-polarised): 19 to 21 s each on 4 vCPUs (Intel Xeon).", "PBEsol+U search for the lowest filling of the orbitals (18 atoms, 2×2×2 k-mesh, spin-polarised, light settings): 1.7 min on 4 vCPUs (Intel Xeon).", "r²SCAN single point with independent-particle optics, 2 runs (18 atoms, 140 k-points, spin-polarised): 4.9 min (1 k-point for the optics, 66 empty bands) and 16 min (102 empty bands, k·p interpolation between the k-points) on 16 vCPUs (Intel Xeon).", "Together these used 10 vCPU-hours."]}}